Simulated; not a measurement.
{"material": "amorphous Ta₀.₆B₀.₄O₂.₁ on GaN", "family": "amorphous insulators on GaN and silicon carbide", "design": {"channel": "GaN", "host": "Ta", "guest": "B", "share": 0.4, "nitrogen": 0}, "what": "one cell of amorphous Ta₀.₆B₀.₄O₂.₁", "formula": "Ta20B14O71", "method": "Quenched from the melt with the learned potential PET-MAD, which also gave the vibrations, and relaxed with its cell in r²SCAN (our DFT code). The gap with vibrations is from one snapshot, so its difference from the gap at rest is noisy. A gap is at Γ. It passes over one filled level for every 20 anions, and up to as many empty ones that are spread over fewer than ten atoms. The optical permittivity is from r²SCAN in VASP.", "check_against_measurements": {"summary": "Barriers for holes were compared with 18 photoemission values from three groups, mostly of simple oxides on GaN. A change of insulator within one group's values was 0.63 eV off, against 1.03 eV for predicting no change, but among the metal oxides alone it was hardly better than predicting no change. Barriers for electrons failed the same check (1.6 eV off, no better than no change), and oxynitrides, the interface's own dipole and the other properties are unchecked.", "properties": {"barrier for holes": {"bar": "missed, with an error in a change of 0.63 eV, where 0.5 was allowed and predicting no change gives 1.03", "least_change_taken_as_resolved": "0.65 eV"}}, "failed": {"barrier for electrons": "an error in a change of 1.63 eV, against a bar of 0.50 and 1.60 for predicting no change"}}, "known_limit": "Against 12 measured cases on GaN and SiC, ten of this method's conduction edges were within about 0.8 eV, as often high as low. MgO's was about 3 eV too low, and that of an oxide of Al and Ti 1.5 eV too high. So a change in the barrier for electrons between insulators was no better than predicting none.", "caveats": ["By our own rule, a cell is partly crystallised if its cations' strongest Bragg peak is over half a perfect crystal's. Glassy ones have 0.15 to 0.4 of it, and some lie between.", "The hybrid's gaps of these glasses can miss those of real films by about 2 eV either way. Silica's is 9.9 eV against a measured 8.9 (Afanas'ev and Stesmans, 2000), and MgO's barriers on GaN are 2.3 eV for holes and 0.1 for electrons, against a measured 1.2 and 2.8 (Supardan and colleagues, 2019)."], "quench_ps": 13.8, "partly_crystallised": false, "density_g_cm3": 4.859, "optical_permittivity_zz": 3.113, "gap_ev": {"r2scan": 4.123, "hse06": 5.225, "dielectric_dependent_pbe0": 6.679, "dielectric_dependent_pbe0_with_vibrations": 6.46}, "cations": {"B": {"anions_around": 3.143, "median_bond_angstrom": 1.376}, "Ta": {"anions_around": 5.1, "median_bond_angstrom": 1.919}}, "largest_force_left_ev_angstrom": 0.04, "structure_from_learned_potential": {"lattice_angstrom": [[11.798, 0.0, 0.0], [0.0, 11.798, 0.0], [0.0, 0.0, 11.798]], "sites_fractional": [["O", 0.5204, 0.4826, 0.1053], ["B", 0.1243, 0.0758, 0.4735], ["Ta", 0.6066, 0.7042, 0.8966], ["O", 0.9965, 0.146, 0.7578], ["B", 0.3992, 0.5078, 0.4849], ["O", 0.7204, 0.0626, 0.9252], ["O", 0.0945, 0.4248, 0.2678], ["B", 0.2848, 0.0154, 0.1897], ["O", 0.2854, 0.3254, 0.3859], ["O", 0.1984, 0.1559, 0.433], ["Ta", 0.8339, 0.7455, 0.3756], ["O", 0.6822, 0.5667, 0.8647], ["O", 0.2754, 0.0044, 0.8827], ["Ta", 0.5728, 0.0193, 0.9042], ["O", 0.5962, 0.686, 0.0526], ["O", 0.078, 0.5931, 0.1072], ["O", 0.2097, 0.9614, 0.2571], ["O", 0.3759, 0.2856, 0.0749], ["O", 0.0104, 0.0621, 0.1428], ["Ta", 0.8344, 0.6255, 0.8208], ["O", 0.7831, 0.8721, 0.4636], ["O", 0.2485, 0.6022, 0.715], ["Ta", 0.0712, 0.5461, 0.3666], ["O", 0.9392, 0.828, 0.0365], ["O", 0.1309, 0.9238, 0.9999], ["O", 0.7901, 0.173, 0.7439], ["O", 0.7443, 0.763, 0.8306], ["O", 0.3445, 0.5907, 0.9611], ["O", 0.1172, 0.5539, 0.5251], ["O", 0.6506, 0.4755, 0.2947], ["O", 0.1843, 0.7218, 0.9276], ["Ta", 0.8724, 0.1076, 0.8658], ["Ta", 0.0825, 0.4098, 0.1069], ["Ta", 0.8363, 0.4708, 0.5404], ["O", 0.2735, 0.0397, 0.078], ["O", 0.1539, 0.9645, 0.4505], ["O", 0.4471, 0.4393, 0.4032], ["O", 0.7158, 0.2866, 0.3355], ["Ta", 0.4596, 0.175, 0.1585], ["O", 0.9255, 0.4286, 0.0971], ["Ta", 0.7552, 0.1513, 0.2528], ["O", 0.8872, 0.5526, 0.9513], ["O", 0.8199, 0.0403, 0.5699], ["O", 0.0289, 0.1081, 0.5279], ["O", 0.4282, 0.3912, 0.8783], ["O", 0.8165, 0.6323, 0.4868], ["Ta", 0.9218, 0.933, 0.1533], ["B", 0.2164, 0.2666, 0.4572], ["O", 0.2196, 0.607, 0.3307], ["O", 0.9729, 0.6609, 0.3298], ["Ta", 0.1934, 0.4637, 0.6275], ["B", 0.224, 0.9261, 0.3676], ["O", 0.5298, 0.0393, 0.752], ["O", 0.1689, 0.3221, 0.5485], ["Ta", 0.6268, 0.5956, 0.1888], ["Ta", 0.3951, 0.4387, 0.03], ["O", 0.0817, 0.4463, 0.7509], ["B", 0.3647, 0.3361, 0.8006], ["O", 0.9451, 0.4578, 0.4288], ["O", 0.3491, 0.4611, 0.5778], ["Ta", 0.0315, 0.8489, 0.8887], ["Ta", 0.2189, 0.6414, 0.0673], ["O", 0.4393, 0.121, 0.5277], ["O", 0.762, 0.545, 0.1106], ["O", 0.4533, 0.2771, 0.2854], ["Ta", 0.4058, 0.1049, 0.6702], ["B", 0.2433, 0.9456, 0.7775], ["O", 0.9158, 0.9557, 0.8555], ["O", 0.6177, 0.1663, 0.1706], ["B", 0.9752, 0.176, 0.1107], ["O", 0.2519, 0.3687, 0.7816], ["O", 0.127, 0.9069, 0.7776], ["Ta", 0.3497, 0.699, 0.33], ["B", 0.2242, 0.9885, 0.9844], ["O", 0.9691, 0.7172, 0.8155], ["B", 0.6841, 0.3928, 0.3663], ["B", 0.3965, 0.3437, 0.36], ["B", 0.1497, 0.4068, 0.8349], ["O", 0.3969, 0.6228, 0.4667], ["O", 0.2606, 0.4802, 0.1179], ["O", 0.4885, 0.0994, 0.0083], ["O", 0.7678, 0.0558, 0.3796], ["B", 0.7911, 0.9884, 0.4725], ["O", 0.7841, 0.0077, 0.1577], ["O", 0.6981, 0.4233, 0.4806], ["Ta", 0.3157, 0.6929, 0.819], ["O", 0.3141, 0.8397, 0.7699], ["O", 0.2741, 0.018, 0.682], ["O", 0.3856, 0.0565, 0.2354], ["O", 0.9262, 0.8618, 0.2931], ["B", 0.8551, 0.5108, 0.0547], ["O", 0.0696, 0.2543, 0.1134], ["O", 0.4905, 0.6656, 0.2606], ["O", 0.2895, 0.7348, 0.1703], ["O", 0.5592, 0.8671, 0.9255], ["O", 0.1369, 0.4099, 0.9466], ["O", 0.8855, 0.2106, 0.1922], ["O", 0.9251, 0.1778, 0.9955], ["Ta", 0.9095, 0.1661, 0.6259], ["O", 0.8859, 0.3192, 0.5893], ["O", 0.7221, 0.7081, 0.2733], ["O", 0.3041, 0.8416, 0.3875], ["O", 0.4042, 0.2531, 0.7346], ["O", 0.4767, 0.6766, 0.8064], ["O", 0.8434, 0.536, 0.6894]]}, "structure_after_r2scan": {"lattice_angstrom": [[11.784, 0.149, 0.253], [0.149, 11.672, -0.298], [0.253, -0.298, 12.205]], "sites_fractional": [["O", 0.5221, 0.4887, 0.0945], ["B", 0.1269, 0.0888, 0.4878], ["Ta", 0.6134, 0.7022, 0.902], ["O", 0.9864, 0.157, 0.7539], ["B", 0.4008, 0.519, 0.4817], ["O", 0.7216, 0.0798, 0.9318], ["O", 0.0922, 0.4251, 0.2569], ["B", 0.2637, 0.0133, 0.1994], ["O", 0.267, 0.3463, 0.4025], ["O", 0.2067, 0.1661, 0.4556], ["Ta", 0.8457, 0.741, 0.3569], ["O", 0.6871, 0.559, 0.8608], ["O", 0.2373, 0.0236, 0.9083], ["Ta", 0.5794, 0.0249, 0.9104], ["O", 0.5985, 0.6931, 0.0528], ["O", 0.0747, 0.5919, 0.1062], ["O", 0.1941, 0.962, 0.2716], ["O", 0.3919, 0.2866, 0.0849], ["O", 0.0055, 0.0715, 0.1636], ["Ta", 0.8391, 0.6107, 0.813], ["O", 0.8014, 0.8769, 0.4399], ["O", 0.254, 0.6313, 0.7207], ["Ta", 0.0884, 0.5363, 0.3717], ["O", 0.9257, 0.8151, 0.0169], ["O", 0.0939, 0.9293, 0.0148], ["O", 0.7814, 0.1572, 0.7452], ["O", 0.7559, 0.7521, 0.8346], ["O", 0.3432, 0.5868, 0.9617], ["O", 0.1306, 0.5628, 0.5275], ["O", 0.6495, 0.4764, 0.2772], ["O", 0.1813, 0.7243, 0.9415], ["Ta", 0.8776, 0.1001, 0.8597], ["Ta", 0.0835, 0.4078, 0.0996], ["Ta", 0.8323, 0.4748, 0.5249], ["O", 0.2385, 0.0418, 0.0972], ["O", 0.1556, 0.9747, 0.4636], ["O", 0.4414, 0.4392, 0.4003], ["O", 0.7032, 0.2837, 0.3165], ["Ta", 0.4522, 0.1635, 0.1669], ["O", 0.9271, 0.4293, 0.0873], ["Ta", 0.7563, 0.142, 0.2395], ["O", 0.8917, 0.5289, 0.9318], ["O", 0.8171, 0.0474, 0.5527], ["O", 0.0272, 0.1255, 0.536], ["O", 0.4332, 0.3715, 0.8805], ["O", 0.8178, 0.6314, 0.4644], ["Ta", 0.9413, 0.9272, 0.1349], ["B", 0.214, 0.2803, 0.4797], ["O", 0.236, 0.5909, 0.329], ["O", 0.9959, 0.6565, 0.3409], ["Ta", 0.2018, 0.4892, 0.6357], ["B", 0.2182, 0.9294, 0.3755], ["O", 0.5321, 0.0481, 0.7686], ["O", 0.1738, 0.3354, 0.5748], ["Ta", 0.6318, 0.5961, 0.1783], ["Ta", 0.4005, 0.4323, 0.0274], ["O", 0.0905, 0.4714, 0.7607], ["B", 0.3681, 0.3394, 0.7956], ["O", 0.9643, 0.4505, 0.4411], ["O", 0.3569, 0.4814, 0.5784], ["Ta", 0.023, 0.8331, 0.8839], ["Ta", 0.2162, 0.6402, 0.0705], ["O", 0.4465, 0.0751, 0.5428], ["O", 0.7598, 0.5411, 0.0875], ["O", 0.4267, 0.2669, 0.2934], ["Ta", 0.4097, 0.095, 0.6813], ["B", 0.2422, 0.9506, 0.8088], ["O", 0.9143, 0.9446, 0.8382], ["O", 0.6054, 0.1352, 0.1856], ["B", 0.9725, 0.1712, 0.1063], ["O", 0.2655, 0.3984, 0.7827], ["O", 0.1367, 0.8916, 0.7941], ["Ta", 0.3523, 0.6989, 0.3266], ["B", 0.1875, 0.9985, 0.0052], ["O", 0.9769, 0.6997, 0.8069], ["B", 0.6815, 0.395, 0.3469], ["B", 0.3796, 0.348, 0.3654], ["B", 0.1564, 0.4234, 0.8359], ["O", 0.4016, 0.6325, 0.4593], ["O", 0.258, 0.4754, 0.1081], ["O", 0.4786, 0.0882, 0.0176], ["O", 0.7917, 0.0614, 0.3641], ["B", 0.804, 0.9955, 0.4533], ["O", 0.7971, 0.9976, 0.1468], ["O", 0.7008, 0.4305, 0.4551], ["Ta", 0.3213, 0.7007, 0.8368], ["O", 0.3304, 0.8554, 0.8231], ["O", 0.2806, 0.0128, 0.7149], ["O", 0.3707, 0.0453, 0.2305], ["O", 0.9377, 0.8403, 0.2574], ["B", 0.8575, 0.502, 0.0356], ["O", 0.0638, 0.2528, 0.1029], ["O", 0.4952, 0.6715, 0.2553], ["O", 0.2839, 0.729, 0.1775], ["O", 0.5795, 0.8704, 0.9211], ["O", 0.1363, 0.4063, 0.9418], ["O", 0.8672, 0.2185, 0.1651], ["O", 0.9418, 0.1428, 0.991], ["Ta", 0.8929, 0.1722, 0.627], ["O", 0.8575, 0.3205, 0.5859], ["O", 0.7342, 0.7, 0.2607], ["O", 0.2989, 0.8434, 0.3854], ["O", 0.3976, 0.256, 0.7199], ["O", 0.4825, 0.6755, 0.8202], ["O", 0.8376, 0.5437, 0.6697]]}, "run_times": ["r²SCAN and HSE06 on the channel's crystal in our DFT code (4 atoms): 11 s on 16 vCPUs (Intel Xeon).", "melt, quench and vibrations of the glass with PET-MAD, 6 runs (105 atoms): 1,685 to 2,879 s each on 4 vCPUs (AMD EPYC).", "r²SCAN relaxation of the glass in our DFT code, 6 runs (105 atoms): 260 to 585 s each on 16 vCPUs (AMD EPYC, Intel Xeon).", "levels of the glass in our DFT code, once with HSE06 and twice with dielectric-dependent PBE0, 6 runs (105 atoms): 234 to 442 s each on 16 vCPUs (AMD EPYC).", "melt and quench of the insulator on the channel with PET-MAD, 10 runs (289 atoms): 1,073 to 2,829 s each on 16 vCPUs (AMD EPYC).", "r²SCAN relaxation of the stack in our DFT code, 10 runs (379 atoms): 399 to 1,806 s each on 16 vCPUs (AMD EPYC, Intel Xeon)."]}